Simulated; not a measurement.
{"formula": "CsLu2Cu3Se5", "space_group": "Cmcm", "property": "effective masses", "method": {"name": "r²SCAN without spin–orbit coupling or phonons, as the bare bands' conductivity masses, averaged over each edge's carriers at 300 K", "program": "The DFT code and BoltzTraP2 26.3.1", "known_error": "In our tests against HSE06 with spin–orbit coupling, r²SCAN's mean masses were 8% off for the electrons of 12 semiconductors and 13% off for the holes of nine, which were mostly too light."}, "notes": ["A carrier's mass is the harmonic mean over directions.", "The distance to the next band is the least at one k-point, among the states within 0.1 eV of the edge.", "Coordinates of k are in the reciprocal axes of the conventional cell.", "The remaining notes are on the crystal's structure and ground state.", "r²SCAN puts Cu's and Ag's filled d levels too high, so such a compound's gap is typically 0.6 to 1.1 eV too narrow, and can close."], "structure": {"cell": {"a": 4.068, "b": 14.576, "c": 17.123}, "sites": [["Cs", "4c", 0, 0.0608, 0.25], ["Lu", "8f", 0, 0.1936, 0.5922], ["Cu", "4c", 0, 0.3447, 0.25], ["Cu", "8f", 0, 0.4195, 0.5328], ["Se", "4c", 0, 0.762, 0.25], ["Se", "8f", 0, 0.1694, 0.0686], ["Se", "8f", 0, 0.4357, 0.1124]], "relaxed_in": "r²SCAN", "starting_structure": "a measured one from the Crystallography Open Database"}, "values": {"electron_mass_mₑ": 0.53, "electron_masses_by_direction_mₑ": {"along a": 0.23, "along b": 1.4, "along c": 1.7}, "electron_density_of_states_mass_mₑ": 0.78, "effective_density_of_conduction_states_at_300_K_per_cm3": 1.7e+19, "conduction_bottom_at": "zone-boundary point k = (0, 1, 0)", "distance_to_the_next_conduction_band_eV": 0.0, "hole_mass_mₑ": 0.98, "hole_masses_by_direction_mₑ": {"along a": 0.59, "along c": 1.1, "along b": 2.1}, "hole_density_of_states_mass_mₑ": 1.1, "effective_density_of_valence_states_at_300_K_per_cm3": 2.9e+19, "valence_top_at": "Γ", "distance_to_the_next_valence_band_eV": 0.03}, "ground_state": {"method": "r²SCAN", "program": "dft", "energy_above_hull_meV_per_atom": 14, "magnetic_order": "none"}, "run_times": {"this_property": ["r²SCAN single point with band energies, 6 runs (22 atoms, 20 k-points): from 20 s (bands at 40 k-points) to 2.1 min (bands at 320 k-points) on 16 vCPUs (AMD EPYC), summing to 6.7 min.", "BoltzTraP2, band interpolation and Boltzmann transport (22 atoms, 12 bands, 454 irreducible k-points): 23 s on 4 vCPUs (AMD EPYC).", "Together these used 1.8 vCPU-hours."]}}